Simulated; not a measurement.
{"formula": "BaSn2", "space_group": "Fd-3m", "property": "plasma frequency and Fermi velocity", "method": {"name": "r²SCAN", "program": "The DFT code and BoltzTraP2 26.3.1", "known_error": "In our tests on 28 metals, its plasma frequencies missed the measured ones by 13% in the median and were mostly too high, most of all in the magnets Fe and FeSn, at 1.7 and 2.6 times the measured."}, "notes": ["The sums over the Fermi surface are at 300 K, without spin–orbit coupling. The plasma frequency is Drude's, unscreened. All electrons are taken to have one mean free path λ, which isn't calculated. Correlations that make electrons heavier are left out."], "caution": "Some of these results are doubtful; see the notes after them.", "values": {"plasma_frequency_eV": 4.09, "rms_fermi_velocity_1e5_m_per_s": 7.69, "resistivity_times_mean_free_path_1e-16_ohm_m2": 25.4}, "structure": {"origin_choice": 2, "cell": {"a": 9.163}, "sites": [["Ba", "8a", 0.125, 0.125, 0.125], ["Sn", "16d", 0.5, 0.5, 0.5]], "relaxed_in": "r²SCAN", "starting_structure": "a calculated one from the Alexandria database"}, "ground_state": {"method": "r²SCAN", "program": "dft", "energy_above_hull_meV_per_atom": 132, "magnetic_order": "none"}, "notes_on_the_results": {"notes": ["On their own k-mesh, these sums have 0.35 states per eV and atom at the Fermi level.", "These figures aren't quite converged: between the two densest k-meshes that were used, the plasma frequency differs by 4%.", "A check of the slopes at some points suggests that the interpolation makes the plasma frequency about 3% too low.", "The remaining notes are on the crystal's structure and ground state.", "The crystal lies 132 meV per atom above another structure of this formula, a measured one (COD 8102994) in space group P-3m1."]}, "run_times": {"this_property": ["r²SCAN single point with band energies, 3 runs (6 atoms, 6×6×6 k-mesh): from 7 s (bands at 20 k-points) to 11 s (bands at 104 k-points) on 4 vCPUs (Intel Xeon), summing to 27 s.", "r²SCAN single point with band energies, 17 runs (6 atoms, 6×6×6 k-mesh): from 8 s (bands at 320 k-points) to 57 s (bands at 2,247 k-points) on 16 vCPUs, summing to 6.5 min.", "BoltzTraP2, band interpolation and Boltzmann transport, 6 runs (6 atoms): from 4 s (3 bands, 20 irreducible k-points) to 43 s (7 bands, 1,661 irreducible k-points) on 4 vCPUs (AMD EPYC), summing to 1.8 min.", "BoltzTraP2, band interpolation and Boltzmann transport, 2 runs (6 atoms, 7 bands): 4.1 min (4,495 irreducible k-points) and 27 min (12,341 irreducible k-points) on 32 vCPUs.", "Together these used 18 vCPU-hours."]}}